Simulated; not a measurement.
{"formula": "CaV0.5Sc1.5O4", "space_group": "P2_1/c", "property": "random alloy", "of": {"alloy": "Ca(V1-xScx)2O4", "x": 0.75}, "method": {"name": "r²SCAN+U (U = 1 eV on V) on a special quasirandom cell of 56 atoms, at 0 K and without the entropy of mixing; the gap is HSE06's without spin–orbit coupling, from that cell's highest filled level to its lowest empty one", "program": "The DFT code, and icet 4.0 for the arrangement", "known_error": "In our tests on seven magnetic oxides of Ti or V, HSE06's gap was 0.9 to 2.2 eV wider than the measured one."}, "notes": ["The gap is that of one small arrangement, whose outermost levels may lie on a few atoms, so it can differ in a larger cell.", "r²SCAN+U can choose the wrong magnetic order for an end member, or give one to a crystal that really has none.", "The cell holds only 4 V atoms, so it is a rough stand-in for a random alloy.", "The distances are means over each shared site's 6 nearest atoms.", "V is spread evenly over 2 kinds of site, though real atoms may prefer one.", "The formation energy is relative to fcc Ca, hcp Sc (ferromagnetic in r²SCAN, unlike the real metal; the moments lower that metal by about 40 meV per Sc atom), V's fitted energy and O₂'s fitted energy."], "structure": {"cell": {"a": 3.109, "b": 10.997, "c": 9.38, "beta": 90.22}, "sites": [["Ca", "4e", 0.2466, 0.1531, 0.2444], [{"V": 0.25, "Sc": 0.75}, "4e", 0.2511, 0.1121, 0.5695], [{"V": 0.25, "Sc": 0.75}, "4e", 0.2511, 0.6062, 0.5803], ["O", "4e", 0.2429, 0.2168, 0.9786], ["O", "4e", 0.249, 0.5748, 0.0807], ["O", "4e", 0.2538, 0.5243, 0.3783], ["O", "4e", 0.2565, 0.6698, 0.7915]], "relaxed_in": "r²SCAN+U", "starting_structure": "one between the relaxed CaV2O4 and CaSc2O4, both begun in the structure of CaV2O4, which is a measured one from the Crystallography Open Database"}, "values": {"band_gap_eV": 3.04, "mixing_energy_meV_per_atom": 8.2, "interaction_parameter_eV_per_shared_site": 0.154, "formation_energy_eV_per_atom": -3.527, "net_spin_moment_μB_per_atom": null, "mean_sizes_of_spin_moments_in_atomic_spheres_μB": {"V": 1.51}, "density_g_per_cm3": 4.08, "volume_Å3_per_atom": 11.45, "volume_above_vegards_law_percent": 0.1, "mean_nearest_neighbour_distances_Å": {"V–O": 2.07, "Sc–O": 2.12}}, "ground_state": {"method": "r²SCAN+U", "program": "dft", "energy_above_hull_meV_per_atom": 8}, "notes_on_the_results": {"notes": ["The cell's spins were started in the antiferromagnetic order that was found for CaV2O4, with its ions' orbitals filled as in the end members. No other start was tried, so a lower state may exist, and a real alloy's spins may be disordered. The mixing energy is taken from each end member's own lowest state, which for CaSc2O4 has no moments.", "The cell's net moment of 0.07 μB per atom doesn't count as a value, since it depends on how this one arrangement shares the atoms between the two directions of spin.", "The structure is the supercell's average, in CaV2O4's symmetry, and the atoms lie up to 0.09 Å from its sites. A learned potential took the relaxation's first steps, and DFT finished it."]}, "run_times": {"this_property": ["The learned potential PET-OMat, first guess at the structure, which DFT may not use (28 atoms): 9 s on 4 vCPUs (Intel Xeon).", "r²SCAN+U single point, 123 runs (spin-polarised): from 12 s (28 atoms, 32 k-points) to 2.2 min (28 atoms, 56 k-points, light settings) on 16 vCPUs (AMD EPYC), summing to 84 min.", "r²SCAN+U single point, 7 runs (28 atoms): from 11 s (56 k-points, light settings) to 5.2 min (128 k-points, spin-polarised) on 4 vCPUs, summing to 11 min.", "r²SCAN+U single point, 4 runs (spin-polarised): from 4 s (28 atoms, 40 k-points) to 5 s (56 atoms, 72 k-points) on one H100 GPU, summing to 19 s.", "r²SCAN+U search for the lowest filling of the orbitals, 4 runs (spin-polarised, light settings): from 99 s (56 atoms, 4 k-points) to 5.2 min (28 atoms, 10 k-points) on 4 vCPUs, summing to 14 min.", "r²SCAN+U relaxation, 15 runs (spin-polarised): from 25 s (28 atoms, 144 k-points, 2 steps) to 2.9 min (56 atoms, 45 k-points, 9 steps) on 16 vCPUs, summing to 23 min.", "r²SCAN+U relaxation, 2 runs (spin-polarised): 2.5 min (56 atoms, 16 k-points, 10 steps) and 3.4 min (28 atoms, 40 k-points, 9 steps) on 4 vCPUs.", "r²SCAN+U single point, 2 runs (28 atoms, 56 k-points, spin-polarised, light settings): 64 to 85 s each on 16 vCPUs (AMD EPYC).", "r²SCAN+U single point with band energies, 3 runs (56 atoms, 72 k-points, spin-polarised): from 70 s (bands at 19 k-points) to 2.2 min (bands at 69 k-points) on 16 vCPUs (AMD EPYC), summing to 5.0 min.", "The learned potential PET-MAD, first guess at the structure, which DFT may not use (56 atoms): 15 s on 4 vCPUs (AMD EPYC).", "r²SCAN single point, 4 runs: from 6 s (28 atoms, 120 k-points) to 30 s (56 atoms, 60 k-points) on 16 vCPUs, summing to 90 s.", "r²SCAN relaxation, 2 runs (56 atoms): 18 s (16 k-points, 7 steps) and 20 s (8 k-points, 5 steps) on 16 vCPUs.", "r²SCAN single point with band energies, 2 runs (28 atoms, 120 k-points): 6 s (bands at 4 k-points) and 20 s (bands at 74 k-points) on 16 vCPUs.", "The learned potential PET-OMat, relaxations of the shaken end members, with the choice of their supercell (56 atoms): 65 s on 4 vCPUs (AMD EPYC).", "icet and the learned potential PET-OMat, search for a special quasirandom structure, and its relaxation to start DFT from (56 atoms): 64 s on 4 vCPUs (AMD EPYC).", "r²SCAN+U relaxation (56 atoms, 18 k-points, spin-polarised, 5 steps): 61 s on 16 vCPUs (AMD EPYC).", "r²SCAN+U single point (56 atoms, 60 k-points, spin-polarised): 3.0 min on 16 vCPUs (Intel Xeon).", "r²SCAN+U single point with band energies, 3 runs (56 atoms, 60 k-points, spin-polarised): from 2.2 min (bands at 30 k-points) to 9.7 min (bands at 81 k-points) on 16 vCPUs, summing to 17 min.", "HSE06 single point with band energies (56 atoms, 12 k-points, bands at 2 k-points, spin-polarised): 5.8 min on 32 vCPUs (Intel Xeon).", "Together these used 42 vCPU-hours and 19 s of an H100.", "Its runs, timed or not, include those on its pure end members."]}}